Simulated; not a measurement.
{"formula": "Pd6AuSb", "space_group": "P4/mmm", "property": "Mössbauer parameters", "of": {"nucleus": "121Sb"}, "method": {"name": "r²SCAN", "program": "dft", "known_error": "In our tests its isomer shifts missed 16 measured ones by 0.5 mm/s on average, and its quadrupole couplings missed 83 measured ones of various elements, three of them Sb's, by 10% in the median."}, "notes": ["The parameters are for atoms at rest. Velocities are for the γ ray of 37.13 keV. The coupling is eQVzz, for the ground level's tabulated quadrupole moment Q of −543 mb (Stone, IAEA, INDC(NDS)-0833, 2021).", "The isomer shift is against InSb, from the density at the nucleus by a straight line that is fitted to the measured shifts of 16 sites. In our tests that line put InSb itself at +0.47 mm/s, and not at zero. How well it ranks similar crystals hasn't been tested.", "Spin–orbit coupling is left out, which can move the gradients at and beside Au and Sb. In our tests it moved some heavy elements' by next to nothing, and Bi's in Bi₂Se₃ by over half."], "caution": "Some of these results are doubtful; see the notes after them.", "structure": {"cell": {"a": 5.624, "c": 4.005}, "sites": [["Pd", "2e", 0, 0.5, 0.5], ["Pd", "4j", 0.252, 0.252, 0], ["Au", "1b", 0, 0, 0.5], ["Sb", "1d", 0.5, 0.5, 0.5]], "relaxed_in": "r²SCAN", "starting_structure": "a guess, made by putting other elements into another crystal's structure, and relaxing or resizing it with learned potentials"}, "values": {"sites": {"Sb": {"isomer_shift_mm_per_s": 0.92, "quadrupole_coupling_mm_per_s": 0.2, "Vzz_1e21_V_per_m2": -0.46, "asymmetry": 0, "Vzz_axis": "along c"}}}, "ground_state": {"method": "r²SCAN", "program": "dft", "energy_above_hull_meV_per_atom": 11, "magnetic_order": "none"}, "notes_on_the_results": {"notes": ["At Sb, a coarser mesh of k-points changes the quadrupole coupling by 0.01 mm/s.", "By Löwdin's projections, Sb's valence shell holds 1.58 s and 3.09 p electrons, of which the p orbital along the axis of Vzz holds 1.02 electrons, and the two across it 1.03 each on average. These counts move charge from anions to cations, so they compare only between sites with like neighbours, and to about 0.03 electron. In our tests an imbalance of under 0.2 electron followed the gradient poorly. In a few test crystals an s electron was worth about −19 mm/s of shift, and a p electron +1.", "The remaining notes are on the crystal's structure and ground state.", "Learned potentials relaxed some other structures of this formula and put them higher, and DFT didn't calculate them, so one may still be lower."]}, "run_times": {"this_property": ["r²SCAN single point with electric field gradients (8 atoms, 3,146 k-points): 19 s on 16 vCPUs (AMD EPYC).", "r²SCAN single point with electric field gradients (8 atoms, 1,408 k-points): 29 s on 4 vCPUs (AMD EPYC).", "r²SCAN single point (8 atoms, 686 k-points): 22 s on 4 vCPUs (AMD EPYC).", "Together these used 8.5 vCPU-minutes."]}}